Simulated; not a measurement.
{"formula": "TiSnGeO6", "space_group": "P-31c", "property": "lattice thermal conductivity", "of": {"temperature_K": 600}, "method": {"name": "the phonons' Boltzmann equation with three-phonon, four-phonon and isotope scattering, and wave-like tunnelling between branches, on forces from r²SCAN", "program": "The DFT code, phono3py 4.13 and FourPhonon 1.3, with our own scripts for the force constants", "known_error": "In our test of r²SCAN near 300 K on 44 crystals that are bonded in three dimensions, it lay typically 13% above single crystals' measured values and 50% above polycrystals', and one in ten was off by a factor of 2."}, "notes": ["The crystal is taken as perfectly ordered, and any mixing of its elements on one kind of site, as in a solid solution, would usually lower the conductivity, and greatly if their masses differ widely.", "The conductivity is a mean over directions, for the perfect lattice as it is at 0 K, whether or not that survives to this temperature.", "The force constants were fitted to the forces in 78 randomly displaced supercells, with Born charges found by perturbation theory with r²SCAN.", "The strongest bonds set the cubic forces' share, which says little of a loosely held atom.", "The carriers' medians are weighted by the heat that each mode carries, and that of the free path needn't be the product of the other two. These medians follow whichever modes still carry the heat, so more scattering can raise them.", "Branches are counted from the lowest at each wavevector.", "The phonons' mesh has 405 wavevectors, and a listed mode's share of the heat is that of all its equivalent wavevectors together. The modes nearest Γ also stand for the longer waves that the mesh misses, so their shares, and those of the lowest frequencies, depend on the mesh.", "Tunnelling between branches is in the conductivity, and is left out of the shares of the heat and of the medians.", "Wavevectors q are in the reciprocal axes of the conventional cell.", "The values leave out spin–orbit coupling.", "The remaining notes are on the crystal's structure and ground state.", "The gap in r²SCAN is typically 20 to 30% too narrow, by our tests."], "structure": {"cell": {"a": 4.95, "c": 8.871}, "sites": [["Ti", "2c", "1/3", "2/3", 0.25], ["Sn", "2b", 0, 0, 0], ["Ge", "2d", "2/3", "1/3", 0.25], ["O", "12i", 0.0093, 0.3528, 0.6331]], "relaxed_in": "r²SCAN", "starting_structure": "a calculated one from the Alexandria database"}, "values": {"conductivity_W_per_m_K": 7.1, "conductivity_by_axis_W_per_m_K": {"a": 6.9, "b": 6.9, "c": 7.5}, "isotopically_pure_conductivity_W_per_m_K": 7.1, "conductivity_in_100_nm_grains_W_per_m_K": 5.0, "conductivity_by_axis_within_one_100_nm_grain_W_per_m_K": {"a": 4.9, "b": 4.9, "c": 5.2}, "frequency_below_which_heat_is_carried_in_100_nm_grains_cm-1": {"50%": 103, "90%": 279}, "percent_of_heat_by_the_lowest_three_branches_in_100_nm_grains": 61, "lattice_thermal_diffusivity_mm2_per_s": 2.0, "isochoric_heat_capacity_MJ_per_m3_K": 3.61, "heat_carriers": {"median_free_path_nm": 32, "median_speed_km_per_s": 4.1, "median_lifetime_ps": 6.1, "percent_of_heat_capacity_that_carries_half_the_heat": 0.49}, "frequency_below_which_heat_is_carried_cm-1": {"50%": 79, "90%": 239}, "percent_of_heat_by_frequency_cm-1": {"0 to 50": 18, "50 to 100": 44, "100 to 150": 17, "150 to 200": 6, "200 to 250": 5, "250 to 300": 3, "300 to 350": 2, "over 350": 4}, "percent_of_heat_by_branch": {"1": 26, "2": 18, "3": 28, "4": 4, "5": 3, "6": 1, "7 to 54": 20}, "modes_that_carry_the_most_heat": [{"branch": 3, "at": "q = (1/9, 0, 0)", "equivalent_wavevectors": 6, "frequency_cm-1": 70, "speed_km_per_s": 7.9, "lifetime_ps": 16, "percent_of_heat": 9.9}, {"branch": 1, "at": "q = (1/9, 0, 1/5)", "equivalent_wavevectors": 12, "frequency_cm-1": 45, "speed_km_per_s": 3.8, "lifetime_ps": 35, "percent_of_heat": 8.3}, {"branch": 3, "at": "q = (0, 0, 1/5)", "equivalent_wavevectors": 2, "frequency_cm-1": 54, "speed_km_per_s": 7.0, "lifetime_ps": 45, "percent_of_heat": 6.7}, {"branch": 3, "at": "q = (1/9, 0, 1/5)", "equivalent_wavevectors": 12, "frequency_cm-1": 91, "speed_km_per_s": 7.5, "lifetime_ps": 6.1, "percent_of_heat": 5.5}, {"branch": 1, "at": "q = (1/9, 0, 0)", "equivalent_wavevectors": 6, "frequency_cm-1": 37, "speed_km_per_s": 4.2, "lifetime_ps": 26, "percent_of_heat": 4.5}, {"branch": 2, "at": "q = (1/9, 0, 1/5)", "equivalent_wavevectors": 12, "frequency_cm-1": 51, "speed_km_per_s": 4.5, "lifetime_ps": 11, "percent_of_heat": 3.7}, {"branch": 2, "at": "q = (1/9, 0, 0)", "equivalent_wavevectors": 6, "frequency_cm-1": 41, "speed_km_per_s": 4.7, "lifetime_ps": 14, "percent_of_heat": 3.1}, {"branch": 1, "at": "q = (1/9, 0, 2/5)", "equivalent_wavevectors": 12, "frequency_cm-1": 68, "speed_km_per_s": 3.7, "lifetime_ps": 12, "percent_of_heat": 2.1}], "heat_capacity_weighted_anharmonic_linewidth_percent_of_frequency": 3.5, "cubic_forces_at_classical_thermal_displacements_percent_of_harmonic": 18, "four_phonon_percent_of_heat_carrying_phonons_scattering": 5, "tunnelling_percent_of_conductivity": 12}, "ground_state": {"method": "r²SCAN", "program": "dft", "energy_above_hull_meV_per_atom": 63, "magnetic_order": "none"}, "notes_on_the_results": {"notes": ["The conductivity would be 5% higher without four-phonon scattering, and unchanged in the relaxation-time approximation.", "Our own correction for the longest sound waves, which phono3py's mesh samples poorly, gives 16% of the conductivity.", "The grains' walls are taken to scatter every phonon. The conductivity in grains includes 0.85 W/(m K) of tunnelling, which was calculated again with the walls' scattering added to the modes' widths. The values by axis within one grain include tunnelling.", "Tunnelling isn't calculated again for the mean values without four-phonon scattering and with one isotope of each element, but is held at 0.85 W/(m K).", "By the fitted force constants, the lowest optical mode at Γ is 135 cm⁻¹, moving the atoms mostly along c, with 48% of its kinetic energy on Ge and 37% on Ti; and the lowest mode of the waves that double the cell, at A, is 85 cm⁻¹, moving the atoms mostly perpendicular to c, with 38% of its kinetic energy on Sn, 26% on O, 22% on Ge and 15% on Ti. A mode can be low because its atoms are heavy, so these shares needn't show which atom is held most loosely.", "A separate calculation of its harmonic spectrum, by frozen waves, found no imaginary mode at its own wavevectors."]}, "run_times": {"this_property": ["Drawing of randomly displaced supercells: 2 s on 4 vCPUs (AMD EPYC).", "r²SCAN single point, 66 runs: from 6 s (72 atoms, 6 k-points) to 21 s (90 atoms, 2×2×2 k-mesh) on 16 vCPUs, summing to 13 min.", "r²SCAN single point, 16 runs (54 atoms): from 18 s (6 k-points) to 36 s (2×2×2 k-mesh) on 4 vCPUs (Intel Xeon), summing to 6.9 min.", "r²SCAN DFPT permittivity and Born charges with their ground state (18 atoms, 75 k-points, further k-points of its own for the field's response): 11 s on 16 vCPUs (Intel Xeon).", "phono3py and FourPhonon, phonon Boltzmann transport with three-phonon scattering and randomly sampled four-phonon processes, after a fit of force constants to given forces (18 atoms, 405 three-phonon q-points): 3.5 min on 16 vCPUs (AMD EPYC).", "Together these used 4.9 vCPU-hours."]}}